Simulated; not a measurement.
{"formula": "Hf2Pd2InSb", "space_group": "I-42d", "property": "band gap", "method": {"name": "HSE06, without phonons or spin–orbit coupling, but for the values that name the coupling", "program": "dft", "known_error": "In our tests on nine compounds of Pd, Pt or Ir without moments, none an oxide, fluoride or chloride, HSE06 missed the measured gap by 0.3 eV on average, either way."}, "notes": ["The change that spin–orbit coupling makes to the gap is from HSE06 made self-consistent with it."], "structure": {"cell": {"a": 6.318, "c": 12.691}, "sites": [["Hf", "8c", 0, 0, 0.2449], ["Pd", "8d", 0.2566, 0.25, 0.125], ["In", "4a", 0, 0, 0], ["Sb", "4b", 0, 0, 0.5]], "relaxed_in": "r²SCAN", "starting_structure": "a calculated one from the Open Quantum Materials Database"}, "values": {"band_gap_eV": 0.55, "gap_type": "direct", "valence_top_at": "Γ", "conduction_bottom_at": "Γ", "least_direct_gap_eV": 0.55, "band_gap_with_spin_orbit_eV": 0.55, "least_direct_gap_with_spin_orbit_eV": 0.55}, "ground_state": {"method": "r²SCAN", "program": "dft", "energy_above_hull_meV_per_atom": 0, "band_gap_eV": 0.46, "band_gap_with_spin_orbit_eV": 0.46, "magnetic_order": "none"}, "run_times": {"this_property": ["HSE06 single point with band energies (12 atoms, 75 k-points, bands at 5 k-points): 97 s on 16 vCPUs (AMD EPYC).", "HSE06 single point (12 atoms, 16 k-points): 12 s on 16 vCPUs (AMD EPYC).", "HSE06+SOC single point (12 atoms, 16 k-points): 1.9 min on 16 vCPUs (AMD EPYC).", "Together these used 60 vCPU-minutes."]}}